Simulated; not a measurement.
{"material": "amorphous In₄₃Ga₄₀Zn₁₇ oxide", "family": "amorphous oxide semiconductors", "design": {"base": "In", "second": "Ga", "second_percent": 40, "third": "Zn", "third_percent": 17, "fourth": null, "fourth_percent": 0}, "nominal_atomic_percent": {"Ga": 16.56, "In": 17.81, "O": 58.59, "Zn": 7.04}, "method": "The learned potential PET-MAD-S 1.6 cooled 6 melts of about 99 atoms (starting temperature 3000 to 3500 K) at 67 to 76 K/ps, with its pressure corrected to DFT's, to 45% of their starting temperature, and then to 300 K in a few ps. r²SCAN+rVV10 then relaxed each glass's atoms and volume at 0 K. Springs kept the hot anions from pairing. So fast a quench leaves more disorder than a real glass has, and the composition may really crystallise or unmix. VASP then calculated the cells in r²SCAN+rVV10 at one k-point, without spin. A cell counts as relaxed if no force is over 0.15 eV/Å. A learned potential proposes how the ions follow a strain or a field, and directions in which it slides are pinned. That can leave one cell's modulus a fifth too high. The moduli are Voigt's averages, an upper bound. Neighbours are counted within 1.32 times the cation's usual distance to its three nearest anions, and their means are over the cations. The mean bond length averages each kind of bond's median. The formation energy is from the elements' crystals and molecules, whose runs had their own cutoff and k-meshes, with no correction. The electrons' responses are plain r²SCAN's. ε∞ is from our DFT code, by perturbation theory on a 3×3×3 mesh, with the cells as VASP had relaxed them. The ions' part of κ is VASP's, with Born charges from a finite field at one k-point. The spectrum is VASP's, of independent electrons on a 3×3×3 mesh, with the empty bands raised by HSE06's shift. Tauc's line is fitted where α is 30,000 to 200,000 per cm, and no gap is given where it ends well below the cells' lowest transitions. The index is at 633 nm, from our DFT code's ε∞, with that spectrum's dispersion.", "check_against_measurements": {"summary": "Against measurements on dense films and bulk glasses of oxides and oxynitrides, this method's mean error, and its root-mean-square error in a change, were: density 1% low and 5% (45 cases); Young's modulus 18% low and 21% (29 cases); index 1% high and 3% (34 cases); dielectric constant κ 3% low and 37% (76 cases); Tauc gap 13% low and 23% (31 cases, and 1 with no value). Over amorphous materials of all sorts, they were 1% high and 2% for 50 bond lengths, and 1% high and 13% for 53 coordination numbers. No formation energy or thermal conductivity was compared. Those cases had ε∞ from VASP's finite field at one k-point, so the index and κ with our DFT code's ε∞ haven't been compared with measurements.", "properties": {"density": {"bar": "met", "least_change_taken_as_resolved": "12%"}, "Young's modulus": {"bar": "missed, with an error in a change of 21% (23% among films), against a bar of 11% and 64% for predicting no change", "least_change_taken_as_resolved": "26%"}, "refractive index": {"bar": "missed, with an error in a change of 4.1% among films, against a bar of 3.5% and 19% for predicting no change", "least_change_taken_as_resolved": "7%"}, "dielectric constant κ": {"bar": "missed, with an error in a change of 37% (45% among films), against a bar of 15% and 90% for predicting no change", "least_change_taken_as_resolved": "57%"}, "mean bond length": {"bar": "missed, with an error in a change of 2.7% among films, against a bar of 2% and 22% for predicting no change", "least_change_taken_as_resolved": "4%"}, "mean coordination number": {"bar": "missed, with an error in a change of 13% (15% among films), against a bar of 10% and 69% for predicting no change", "least_change_taken_as_resolved": "17%"}}}, "density_g_per_cm3": {"mean": 6.047, "standard_error": 0.076, "cells": 6}, "youngs_modulus_gpa": {"mean": 103.596, "standard_error": 4.093, "cells": 6}, "refractive_index": {"mean": 2.069, "standard_error": 0.017, "cells": 4}, "static_dielectric_constant": {"mean": 14.186, "standard_error": 1.259, "cells": 4}, "mean_coordination": {"mean": 4.907, "standard_error": 0.063, "cells": 6}, "mean_bond_length_angstrom": {"mean": 2.031, "standard_error": 0.005, "cells": 6}, "formation_energy_ev_per_atom": {"mean": -1.835, "standard_error": 0.006, "cells": 6}, "reuss_lower_bound_on_youngs_modulus_gpa": 96.556, "neighbours": {"Ga": {"O": {"number": 4.408, "median_distance_angstrom": 1.875}}, "In": {"O": {"number": 5.604, "median_distance_angstrom": 2.154}}, "O": {"Ga": {"number": 1.241, "median_distance_angstrom": 1.875}, "In": {"number": 1.707, "median_distance_angstrom": 2.154}, "Zn": {"number": 0.52, "median_distance_angstrom": 2.001}}, "Zn": {"O": {"number": 4.31, "median_distance_angstrom": 2.001}}}, "notes_on_the_results": {"remarks": ["HSE06's highest filled and lowest empty levels at Γ, which may be a defect's, lie 2.53, 2.62, 2.62, 2.62 eV apart in the cells. It puts the six levels on each side of the gap 1.17 eV further apart, on average, than r²SCAN does.", "No Tauc gap is given, since the fitted line ends below the cells' lowest transitions.", "The cells' own indices are 2.096, 2.088, 2.072, 2.021, and those cells' mean density is 6.037 g/cm³."]}, "run_times": ["r²SCAN response to a field in our DFT code, 4 runs (99 atoms): 26 to 33 s each on one H100."]}